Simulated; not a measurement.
{"formula": "NiRh4Ir7", "space_group": "P-1", "property": "relaxed structure and formation energy", "method": {"name": "r²SCAN", "program": "our DFT code", "known_error": "On magnetic metals in our tests, it missed measured formation enthalpies by 0.08 eV per atom and volumes by 2% on average. Its competing phases and elements may have used any of our builds. Put on one zero, their energies agreed within 0.13 meV per atom in nine of ten, but about one magnetic run in fifty ended in another state."}, "notes": ["A learned potential took the relaxation's first steps, and DFT finished it. No distortion of lower symmetry was looked for, except any that an order of spins or orbitals brings, so the crystal may be unstable against one.", "The values with spin–orbit coupling rest on a further run, with no atom moved and the spins started along c. All the others leave it out. In our tests on six compounds, our DFT code and VASP differed by 0.01 eV per atom on average in the coupling's effect on the formation energy.", "The hull is built from a list of measured and predicted phases of these elements, in the same method. Most of those were relaxed by a learned potential and then loosely by DFT, which in a few left the potential's cell as it was.", "In our tests the cohesive energies of 22 transition metals missed by 0.4 eV per atom on average, and a compound carries its elements' errors in proportion.", "The states at the Fermi level are averaged over about 0.1 eV.", "A label such as Rh1 counts that element's sites, in the structure's order.", "The formation energy is relative to ferromagnetic fcc Ni, fcc Rh and fcc Ir.", "Our list of phases has no other structure of this formula, so none was compared.", "r²SCAN can give a metal moments that are too large, or that the real one lacks, and can choose the wrong order."], "values": {"formation_energy_eV_per_atom": 0.024, "energy_above_hull_meV_per_atom": 51, "cohesive_energy_eV_per_atom": 6.33, "band_gap_eV": 0.0, "states_at_fermi_level_per_eV_per_atom": 1.15, "unenhanced_sommerfeld_coefficient_mJ_per_K2_per_mol_of_atoms": 2.7, "density_g_per_cm3": 18.18, "volume_Å3_per_atom": 13.82, "magnetic_order": "ferromagnetic", "kind_of_order_is_decided_in_this_method": true, "net_moment_μB_per_formula_unit": 2.26, "formation_energy_with_spin_orbit_eV_per_atom": 0.011, "band_gap_with_spin_orbit_eV": 0.0, "states_at_fermi_level_with_spin_orbit_per_eV_per_atom": 1.18, "dimensions_of_bonding": 3, "is_polar": false, "nearest_neighbours_Å": {"Ni–Ir": 2.65, "Ir–Ir": 2.66, "Rh–Ir": 2.67}, "neighbours": {"Ni": "10 Ir (2 at 2.65, 4 at 2.67 and 4 at 2.70 Å) and 2 Rh at 2.67 Å [cuboctahedron]", "Rh1": "8 Ir at 2.67 to 2.75 Å and 4 Rh (2 at 2.70, 1 at 2.73 and 1 at 2.74 Å) [anticuboctahedron]", "Rh2": "8 Ir at 2.67 to 2.73 Å, 1 Ni at 2.67 Å and 3 Rh (2 at 2.70 and 1 at 2.74 Å) [anticuboctahedron]", "Ir1": "4 Rh (2 at 2.67 and 2 at 2.68 Å), 6 Ir (2 at 2.68, 2 at 2.69 and 2 at 2.72 Å) and 2 Ni at 2.70 Å [cuboctahedron]", "Ir2": "6 Ir at 2.66 to 2.72 Å, 1 Ni at 2.67 Å and 5 Rh at 2.69 to 2.72 Å [anticuboctahedron]", "Ir3": "1 Ni at 2.65 Å, 5 Ir at 2.66 to 2.72 Å and 6 Rh at 2.67 to 2.75 Å [anticuboctahedron]", "Ir4": "7 Ir at 2.66 to 2.73 Å, 2 Ni at 2.67 and 2.70 Å and 3 Rh (1 at 2.67, 1 at 2.68 and 1 at 2.69 Å) [cuboctahedron]"}, "lowest_mixture_of_other_formulas": [{"formula": "Rh4Ir5", "space_group": "I4/mmm", "share_of_atoms": 0.5, "formation_energy_eV_per_atom": -0.028, "structure_is_from": "OQMD"}, {"formula": "RhIr2", "space_group": "Immm", "share_of_atoms": 0.333, "formation_energy_eV_per_atom": -0.027, "structure_is_from": "Alexandria"}, {"formula": "NiIr", "space_group": "I4_1/amd", "share_of_atoms": 0.167, "formation_energy_eV_per_atom": -0.021, "structure_is_from": "Alexandria"}], "energy_above_that_mixture_meV_per_atom": 51}, "structure": {"cell": {"a": 4.662, "b": 5.401, "c": 6.771, "alpha": 90.06, "beta": 76.62, "gamma": 89.94}, "sites": [["Ni", "1a", 0, 0, 0], ["Rh", "2i", 0.2235, 0.4994, 0.3292], ["Rh", "2i", 0.2775, 0.2483, 0.6703], ["Ir", "1c", 0, 0.5, 0], ["Ir", "2i", 0.2201, 0.0012, 0.3313], ["Ir", "2i", 0.2748, 0.7546, 0.6705], ["Ir", "2i", 0.4963, 0.7531, 0.9984]], "relaxed_in": "r²SCAN", "before_relaxation": {"source": "a calculated one from the Alexandria database", "space_group": "P-1", "cell": {"a": 4.705, "b": 5.44, "c": 6.843, "alpha": 89.97, "beta": 76.73, "gamma": 89.91}, "sites": [["Ni", "1a", 0, 0, 0], ["Rh", "2i", 0.2236, 0.4994, 0.3293], ["Rh", "2i", 0.2782, 0.2478, 0.669], ["Ir", "1c", 0, 0.5, 0], ["Ir", "2i", 0.2197, 0.001, 0.3312], ["Ir", "2i", 0.275, 0.7548, 0.6701], ["Ir", "2i", 0.4964, 0.7532, 0.9985]]}}, "run_times": {"relaxation_and_ground_state": ["The learned potential PET-OMat, first guess at the structure, which DFT may not use (12 atoms): 10 s on 4 vCPUs (AMD EPYC).", "Our DFT code, r²SCAN single point (12 atoms, 60 k-points, spin-polarised): 37 s on 4 vCPUs (Intel Xeon).", "Our DFT code, r²SCAN single point, 20 runs: from 11 s (12 atoms, 270 k-points, light settings) to 3.7 min (48 atoms, 80 k-points, spin-polarised, light settings) on 16 vCPUs, summing to 18 min.", "Our DFT code, r²SCAN relaxation, 5 runs (spin-polarised): from 26 s (12 atoms, 240 k-points, 5 steps) to 4.6 min (48 atoms, 144 k-points, 4 steps) on 16 vCPUs, summing to 11 min.", "Our DFT code, r²SCAN single point with band energies, 2 runs (12 atoms, 576 k-points, bands at 332 k-points, spin-polarised): 64 to 65 s each on 16 vCPUs (AMD EPYC).", "Our DFT code, r²SCAN single point with density of states (12 atoms, 126 k-points, 1,008-point k-mesh for the density of states, spin-polarised): 25 s on 16 vCPUs (AMD EPYC).", "Our DFT code, r²SCAN+SOC single point with density of states (12 atoms, 126 k-points, 1,008-point k-mesh for the density of states): 2.4 min on 16 vCPUs (AMD EPYC).", "Together these used 9.2 vCPU-hours."]}}